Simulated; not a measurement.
{"formula": "YSi", "space_group": "Cmcm", "property": "relaxed structure and ground state", "method": {"name": "r²SCAN+D3", "program": "dft", "in_general": "The crystal is relaxed with density functional theory in a plane-wave PAW code, using r²SCAN+D3, with spin. That is r²SCAN, a meta-GGA functional, with the D3(BJ) correction for dispersion forces. DFT starts from a learned potential's guess (PET-MAD or PET-OMat) where that lies near the starting structure, and from the starting structure too where the guess goes far. A few collinear magnetic orders are tried wherever a moment survives, and the relaxation keeps the starting symmetry unless such an order lowers it. All this is at 0 K, for perfectly ordered crystals, without zero-point energy, spin–orbit coupling or a Hubbard U. D3 adds an attraction between pairs of atoms, whose strength goes by their elements and their numbers of neighbours. It is used with Becke–Johnson damping and without its three-body term. D4 has one, but its pair terms differ too, since they depend on charges and have other fitted numbers. In the binding between layers, chains or molecules, that difference outweighed the triples in about half of 38 crystals that we compared. For some elements the pairs' strength can change abruptly with the number of neighbours, which put steps of up to 75 meV per atom in the energies of their measured crystals as we scaled the cells. Such steps turned up with Cr, Mn, Fe, Co, Ni, Ge, Mo, Tc, Ru, Pd, In, Sn, W, Re, Tl and Pb, though seldom with some of them."}, "structure": {"cell": {"a": 4.265, "b": 10.507, "c": 3.821}, "sites": [["Y", "4c", 0, 0.1406, 0.25], ["Si", "4c", 0, 0.4243, 0.25]], "relaxed_in": "r²SCAN+D3", "starting_structure": "a calculated one from the Materials Project", "before_relaxation": {"space_group": "Cmcm", "cell": {"a": 4.287, "b": 10.568, "c": 3.834}, "sites": [["Y", "4c", 0, 0.1406, 0.25], ["Si", "4c", 0, 0.4245, 0.25]]}}, "values": {"volume_Å3_per_atom": 21.4, "density_g_per_cm3": 4.54, "formation_energy_eV_per_atom": -0.936, "band_gap_eV": 0.0, "magnetic_order": "none"}, "notes_on_the_results": {"notes": ["Relaxed YSi: space group Cmcm, 4 atoms in the primitive cell, 21.40 Å³ per atom, 4.54 g/cm³", "Neighbours: Y has 7 Si (4 at 2.94, 1 at 2.98 and 2 at 3.12 Å) and 6 Y (2 at 3.52 and 4 at 3.67 Å). Si has 2 Si at 2.49 Å (100° apart) and 7 Y (4 at 2.94, 1 at 2.98 and 2 at 3.12 Å).", "Formation energy: −0.936 eV per atom, from hcp Y (space group P6_3/mmc, ferromagnetic in r²SCAN+D3, unlike the real metal; the moments lower it by about 40 meV per atom) and Si (space group Fd-3m).", "Magnetism: no moments. No lower state came from starting with parallel or opposed spins.", "Band gap (r²SCAN+D3): none, so it is a metal. The density of states at the Fermi level, averaged over about 0.1 eV, is 0.47 per eV per atom."]}, "run_times": {"this_calculation": ["r²SCAN+D3 single point, 10 runs: from 3 s (4 atoms, 420 k-points, light settings) to 6 s (8 atoms, 210 k-points, spin-polarised, light settings) on 4 vCPUs (AMD EPYC), summing to 49 s.", "r²SCAN+D3 single point, 2 runs (8 atoms, spin-polarised, light settings): 7 s (256 k-points) and 7 s (192 k-points) on 16 vCPUs (Intel Xeon).", "r²SCAN+D3 relaxation (4 atoms, 448 k-points, 6 steps): 7 s on 4 vCPUs (AMD EPYC).", "r²SCAN+D3 relaxation (4 atoms, 2,496 k-points, 5 steps): 9 s on 16 vCPUs (AMD EPYC).", "r²SCAN+D3 single point with band energies (4 atoms, 480 k-points, bands at 401 k-points): 7 s on 4 vCPUs (AMD EPYC).", "s-dftd3, D3 dispersion energies at several volumes (4 atoms): 1 s on 4 vCPUs (AMD EPYC).", "Together these used 10 vCPU-minutes."]}}